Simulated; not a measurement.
{"formula": "FrMnGaF6", "space_group": "Imma", "property": "magnetic ground state among collinear orders", "method": {"name": "r²SCAN+U (U = 1.7 eV on Mn)", "program": "dft", "known_error": "On oxides and halides with a U in our tests, it told rightly whether a magnet has a net moment or is an antiferromagnet in 158 of 184, missed measured ordered moments by 0.3 μB on average, and gave an order to 10 of 11 that really have none."}, "notes": ["The moments are spins alone, and a site's is that within a sphere whose radius is about 0.4 of its atom's shortest bond.", "The values with spin–orbit coupling rest on a further run, with no atom moved and the spins started along c. All the others leave it out.", "Nearly all the compounds of Fr from which the hull is built are copies of like elements' compounds, so a missing competing phase is likelier than usual.", "In our tests on five chlorides and bromides, the gap in r²SCAN with a U was up to 1.5 eV too narrow. We have tested no fluoride, whose gap may be several eV too narrow."], "caution": "Some of these results are doubtful; see the notes after them.", "structure": {"cell": {"a": 7.429, "b": 7.517, "c": 10.513}, "sites": [["Fr", "4e", 0, 0.25, 0.6205], ["Mn", "4a", 0, 0, 0], ["Ga", "4c", 0.25, 0.25, 0.25], ["F", "4e", 0, 0.25, 0.2982], ["F", "4e", 0, 0.25, 0.9173], ["F", "16j", 0.2112, 0.0726, 0.1278]], "relaxed_in": "r²SCAN+U (U = 1.7 eV on Mn)", "starting_structure": "a guess, made by putting other elements into another crystal's structure, with its cell estimated from like compounds, by learned potentials and a fit to DFT's volumes"}, "values": {"magnetic_order": "antiferromagnetic", "kind_of_order_is_decided_in_this_method": true, "net_moment_μB_per_formula_unit": 0.0, "site_moments_μB": {"Mn": [4.22, -4.22]}, "with_spin_orbit": {"sizes_of_spin_moments_μB": {"Mn": 4.22}}, "without_it_on_the_same_k_points": {"sizes_of_spin_moments_μB": {"Mn": 4.22}}, "list_of_orders": [{"order": "the ground state's order (spins opposed in all of the Mn–Mn pairs at 3.76 Å and all at 6.44 Å)", "energy_meV_per_magnetic_atom": -7.8}, {"order": "spins opposed in all of the Mn–Mn pairs at 3.76 Å and half at 6.44 Å", "energy_meV_per_magnetic_atom": -7.7}, {"order": "spins opposed in all of the Mn–Mn pairs at 3.76 Å and none at 6.44 Å", "energy_meV_per_magnetic_atom": -7.5}, {"order": "spins opposed in half of the Mn–Mn pairs at 3.76 Å and half at 6.44 Å", "energy_meV_per_magnetic_atom": -3.9}, {"order": "parallel spins", "energy_meV_per_magnetic_atom": 0}]}, "ground_state": {"method": "r²SCAN+U", "program": "dft", "energy_above_hull_meV_per_atom": 0}, "notes_on_the_results": {"notes": ["By their coarse meshes of k-points, the list's energies can be several meV off.", "Spins are opposed in all of the Mn–Mn pairs at 3.76 Å. The spins form alternating (011) layers, 3.1 Å apart.", "This is the lowest state found from seven collinear starts. The list's distances and energies, per Mn, are from rougher runs with fewer k-points, on the structure relaxed from parallel spins. With the full k-points, and relaxed only where that promised a gain, this state lies 7.8 meV per Mn below parallel spins. Relaxing this order promised next to no gain, so its structure is the one to which the parallel start relaxed. The list leaves out further states, from −0.4 up."]}}